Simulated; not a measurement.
{"formula": "GaUBr6", "space_group": "C2/m", "property": "Bader charges", "method": {"name": "r²SCAN+rVV10, with Bader's analysis of the density", "program": "our DFT code", "known_error": "In our tests on over 100 crystals, our DFT code's and VASP's mean charges of an element differed by 0.01 e in the median, and by about 0.3 e at most, in perchlorates, where our DFT code's match a calculation with all the electrons."}, "notes": ["A Bader charge is not an oxidation state: in a salt it's usually smaller, and in an alloy it also counts how the atoms share the space.", "Our own script averages the atoms' charges, and gives any maximum of the density on a bond between two like atoms of a non-metal or metalloid to those atoms.", "The values leave out spin–orbit coupling.", "The remaining notes are on the crystal's structure and ground state.", "A partly filled 5f shell has several states in r²SCAN, and a calculation can end in one that is up to 0.1 eV per atom above the lowest, with another gap and another ranking of the magnetic orders.", "The ground state's moments on uranium are the spins alone, without the orbital moments that spin–orbit coupling brings. The real moments on uranium, and their order, may be quite different, or they may vanish.", "r²SCAN puts the filled 5f levels of uranium too high and the empty ones too low, so the real gap may be much wider than r²SCAN's, as it was by 1.5 to 2 eV in our tests of three dioxides.", "r²SCAN+rVV10 can choose the wrong magnetic order, or give one to a crystal that really has none."], "values": {"mean_charges_e": {"Ga": 0.76, "U": 2.24, "Br": -0.5}, "mean_basin_volumes_Å3": {"Ga": 21.4, "U": 18.8, "Br": 38.3}}, "structure": {"cell": {"a": 7.138, "b": 11.371, "c": 6.979, "beta": 105.84}, "sites": [["Ga", "2a", 0, 0, 0], ["U", "2d", 0, 0.5, 0.5], ["Br", "4i", 0.2442, 0, 0.7196], ["Br", "8j", 0.2165, 0.3364, 0.7431]], "relaxed_in": "r²SCAN+rVV10", "starting_structure": "a calculated one from the Alexandria database"}, "ground_state": {"method": "r²SCAN+rVV10", "program": "our DFT code", "energy_above_hull_meV_per_atom": 139, "magnetic_order": "antiferromagnetic"}, "run_times": {"this_property": ["Our DFT code, r²SCAN+rVV10 single point with Bader charges (16 atoms, 90 k-points, spin-polarised): 30 s on 16 vCPUs (AMD EPYC)."]}}